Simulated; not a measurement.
{"formula": "Fr2Na3H5", "space_group": "C2/m", "property": "refractive index and optical absorption", "method": {"name": "r²SCAN by independent particles, moved to HSE06's gap, without excitons, local fields, phonons or spin–orbit coupling", "program": "dft", "known_error": "In our tests on 54 crystals with direct gaps over 1.2 eV, it missed the refractive index measured below the gap by 3% on average, while Abbe numbers were about a quarter too high, and absorption near the edge was often only half the measured."}, "notes": ["Coordinates of k are in the reciprocal axes of the conventional cell.", "The remaining notes are on the crystal's structure and ground state.", "Nearly all the compounds of Fr from which the hull is built are copies of like elements' compounds, so a missing competing phase is likelier than usual.", "The gap in r²SCAN is typically 20 to 30% too narrow, by our tests."], "structure": {"cell": {"a": 13.862, "b": 4.022, "c": 9.049, "beta": 116.57}, "sites": [["Fr", "4i", 0.1874, 0, 0.7411], ["Na", "2a", 0, 0, 0], ["Na", "4i", 0.4401, 0, 0.6885], ["H", "2d", 0, 0.5, 0.5], ["H", "4i", 0.1292, 0, 0.2949], ["H", "4i", 0.4097, 0, 0.0692]], "relaxed_in": "r²SCAN", "starting_structure": "a guess, made by putting other elements into another crystal's structure, with its cell estimated from like compounds, by learned potentials and a fit to DFT's volumes"}, "values": {"refractive_index_at_long_wavelengths": 1.72, "electronic_permittivity": 2.95, "refractive_index_at_589_nm": 1.78, "refractive_index_at_589_nm_by_polarisation": {"at 14° from c": 1.76, "along b": 1.77, "at 13° from a": 1.79}, "birefringence_at_long_wavelengths": 0.024, "birefringence_at_589_nm": 0.029, "abbe_number": 17, "onset_of_direct_absorption_at_1_per_μm_eV": 4.16, "onset_above_band_gap_eV": 0.16, "onset_of_direct_absorption_at_10_per_μm_eV": 4.46, "direct_absorption_at_589_nm_per_μm": 0, "efficiency_of_an_ideal_solar_cell_0.5_μm_thick_by_direct_absorption_percent": 0.0}, "ground_state": {"method": "r²SCAN", "program": "dft", "energy_above_hull_meV_per_atom": 37, "magnetic_order": "none"}, "notes_on_the_results": {"notes": ["Every transition is moved up by 0.52 eV, which makes the least direct gap 4.01 eV, as in HSE06. That is also its band gap.", "The transition across r²SCAN's least direct gap, at a point near k = (1, 0.41, −0.5), is weak: its Kane energy 2|p|²/m is 0.20 eV, as a mean over polarisations. The first transition at that point whose mean Kane energy is 1 eV or more lies 0.41 eV higher.", "Some polarisation reaches 1 per μm at 4.10 eV, and at 4.29 eV all of them do, a spread of 0.19 eV. The first polarisation lies nearly perpendicular to the bc plane and the last along b, 90° apart.", "Up to 11 eV, the mean ε₂, smoothed by 0.1 eV, has a peak of 4.4 at 5.3 eV.", "The onsets share the error of HSE06's gap. In our tests on crystals other than halides to which it gave 4 to 6 eV, HSE06 missed 14 measured band gaps by 0.4 eV on average, nearly always too narrow, and 28 edges of absorption by as much, either way."]}, "run_times": {"this_property": ["HSE06 single point with band energies (10 atoms, 24 k-points, bands at 5 k-points): 9 s on 16 vCPUs (AMD EPYC).", "r²SCAN single point with independent-particle optics, 2 runs (10 atoms, 81 k-points): 19 s (1 k-point for the optics, 20 empty bands) and 8.9 min (43 empty bands, k·p interpolation between the k-points) on 4 vCPUs (Intel Xeon).", "Together these used 39 vCPU-minutes."]}}